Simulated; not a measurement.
{"formula": "CoNi2Ga4", "space_group": "I4/mmm", "property": "electric field gradients and quadrupole couplings", "method": {"name": "r²SCAN", "program": "our DFT code", "known_error": "In our tests on 74 crystals, none a known magnet or with a U, 83 quadrupole couplings lay typically 10% from the measured ones, but small ones can be far off, and in four salts with nearly degenerate d orbitals Fe's Mössbauer splittings were mostly 1.6 to 3 times too large."}, "notes": ["The gradients are for atoms at rest. Vzz is the tensor's principal value of largest size. A coupling is the size of eQVzz/h, for the isotope's tabulated quadrupole moment Q (Stone, IAEA, INDC(NDS)-0833, 2021).", "The gradient at Ni is less sure than the known error says. In our repeats of gradients over 0.3 × 10²¹ V/m² that passed our other checks, our DFT code's and VASP's sizes differed by over a quarter at 17 of 48 sites of Ni and 12 of 44 of Ir, against 4% of all others.", "The gradients are those of the magnetic state, whose order, uneven filling of the orbitals or slight distortion can give a site a gradient or an asymmetry that the structure's symmetry forbids. Where it makes a site's atoms differ, the largest is given. An NQR line leaves out the hyperfine field of that order, which would split it.", "The remaining notes are on the crystal's structure and ground state.", "r²SCAN puts the magnetic metals Cr, Fe and Co too low in energy beside many of their compounds, so one that has been made can seem unstable, most of all where that element is among its competing phases.", "r²SCAN can give a metal moments that are too large, or that the real one lacks, and can choose the wrong order."], "caution": "Some of these results are doubtful; see the notes after them.", "structure": {"cell": {"a": 5.611, "c": 5.864}, "sites": [["Co", "2a", 0, 0, 0], ["Ni", "4c", 0, 0.5, 0], ["Ga", "8f", 0.25, 0.25, 0.25]], "relaxed_in": "r²SCAN", "starting_structure": "a calculated one from the Alexandria database"}, "values": {"sites": {"Co": {"Vzz_1e21_V_per_m2": -4.52, "asymmetry": 0.0, "isotope": "59Co", "quadrupole_coupling_size_MHz": 45.9, "highest_NQR_line_MHz": 9.83}, "Ni": {"Vzz_1e21_V_per_m2": 0.77, "asymmetry": 0.87, "isotope": "61Ni", "quadrupole_coupling_size_MHz": 3.01, "highest_NQR_line_MHz": 1.69}, "Ga": {"Vzz_1e21_V_per_m2": 8.37, "asymmetry": 0.26, "Vzz_axis": "at 68° to its shortest bond (to Ni)", "isotope": "69Ga", "quadrupole_coupling_size_MHz": 34.6, "highest_NQR_line_MHz": 17.5}}}, "ground_state": {"method": "r²SCAN", "program": "our DFT code", "energy_above_hull_meV_per_atom": 84, "magnetic_order": "ferromagnetic"}, "notes_on_the_results": {"notes": ["By Löwdin's projections, Ga's p orbital along the axis of Vzz holds 0.67 electrons, and the two across it 0.84 each on average. These counts move charge from anions to cations, so they compare only between sites with like neighbours, and to about 0.03 electron. In our tests an imbalance of under 0.2 electron followed the gradient poorly.", "At Co and Ni, a coarser mesh of k-points may change the gradient by up to a quarter, or by 0.04 × 10²¹ V/m² where it is small.", "Where the asymmetry is near 1, Vzz's sign and axis say little."]}, "run_times": {"this_property": ["Our DFT code, r²SCAN single point with electric field gradients, 2 runs (7 atoms, spin-polarised): 36 s (17×17×17 k-mesh) and 38 s (13×13×13 k-mesh) on 16 vCPUs (AMD EPYC).", "Our DFT code, r²SCAN single point (7 atoms, 1,536 k-points, spin-polarised): 45 s on 4 vCPUs (AMD EPYC).", "Together these used 23 vCPU-minutes."]}}